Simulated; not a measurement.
{"formula": "Ba2FeReO6", "space_group": "I4/mmm", "property": "plasma frequency and Fermi velocity", "method": {"name": "r²SCAN+U (U = 2.5 eV on Fe)", "program": "The DFT code and BoltzTraP2 26.3.1", "known_error": "In our tests on 28 metals, its plasma frequencies missed the measured ones by 13% in the median and were mostly too high, most of all in the magnets Fe and FeSn, at 1.7 and 2.6 times the measured."}, "notes": ["BoltzTraP2 interpolated the bands from 349 irreducible k-points. The sums over the Fermi surface are at 300 K, without spin–orbit coupling. The plasma frequency is Drude's, unscreened. All electrons are taken to have one mean free path λ, which isn't calculated. Correlations that make electrons heavier are left out.", "These figures depend on the U, and this method can leave a real Mott insulator metallic.", "These are the figures of the magnetic order that is given, and can change much with that order.", "The remaining notes are on the crystal's structure and ground state.", "A non-collinear magnetic order, of which none was calculated, may be lower.", "The magnetic orders were compared without spin–orbit coupling, which is strong on Re, and can change which is lowest.", "r²SCAN+U can choose the wrong magnetic order, or give one to a crystal that really has none.", "With a U, an order of the d orbitals can distort a crystal far more than it really does."], "caution": "The crystal's structure or ground state is in some doubt; see the notes after the results.", "structure": {"cell": {"a": 5.789, "c": 8}, "sites": [["Ba", "4d", 0, 0.5, 0.25], ["Fe", "2a", 0, 0, 0], ["Re", "2b", 0, 0, 0.5], ["O", "4e", 0, 0, 0.2563], ["O", "8h", 0.2664, 0.2664, 0]], "relaxed_in": "r²SCAN+U (U = 2.5 eV on Fe)", "starting_structure": "a calculated one from the Materials Project"}, "values": {"plasma_frequency_eV": 1.69, "rms_fermi_velocity_1e5_m_per_s": 2.22, "resistivity_times_mean_free_path_1e-16_ohm_m2": 41.9, "lowest_plasma_frequency_eV": 1.51, "highest_plasma_frequency_eV": 2.02, "resistivity_times_mean_free_path_along_best_axis_1e-16_ohm_m2": 29.6, "resistivity_times_mean_free_path_along_worst_axis_1e-16_ohm_m2": 52.8, "spin_polarisation_of_current_percent": -100}, "ground_state": {"method": "r²SCAN+U", "program": "dft", "energy_above_hull_meV_per_atom": 0, "magnetic_order": "ferrimagnetic"}, "notes_on_the_results": {"notes": ["The plasma frequency is 1.51 eV in the ab plane and 2.02 along c, with a root mean square of 1.69.", "The resistivity times λ is 52.8 × 10⁻¹⁶ Ω m² in the ab plane and 29.6 along c, with a harmonic mean of 41.9.", "The mean plasma frequency is 0.00 eV for the majority spin and 1.69 eV for the minority spin, which add in squares. In these sums the two spins have 0.00 and 0.30 states per eV and atom. With one relaxation time, the current's spin polarisation is 100%, in favour of the minority spin.", "The remaining notes are on the crystal's structure and ground state.", "The crystal's relaxation began in space group Fm-3m with 10 atoms in the primitive cell, and didn't keep that symmetry.", "The crystal comes out as a metal with its U, which suits insulators: a U favours moments, and an order of charges or orbitals that would open a gap can be missed.", "Spin–orbit coupling takes the ground state's density of states at the Fermi level from 0.28 to 0.20 per eV per atom."]}, "run_times": {"this_property": ["r²SCAN+U single point with band energies, 5 runs (10 atoms, 720 k-points, spin-polarised): from 16 s (bands at 59 k-points) to 30 s (bands at 349 k-points) on 16 vCPUs (AMD EPYC), summing to 1.9 min.", "BoltzTraP2, band interpolation and Boltzmann transport, 3 runs (10 atoms, 4 bands): from 3 s (59 irreducible k-points) to 3 s (349 irreducible k-points) on 4 vCPUs (AMD EPYC), summing to 9 s.", "Together these used 32 vCPU-minutes."]}}